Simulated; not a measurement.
{"formula": "Hf2Pd2AlSb", "space_group": "I-42d", "property": "point defect", "of": {"defect": "Te on Sb's site"}, "method": {"name": "HSE06 supercell at one k-point, with the atoms held where r²SCAN left them after a search in PBEsol, and corrected for its size", "program": "VASP 6.6.1, with our DFT code for the band gap and the permittivities, and pydefect 0.10.1 for the correction"}, "notes": ["Charges from +1 to −1 were calculated, in a supercell of 60 atoms whose images lie 11.7 Å apart. There, at one mean-value k-point, away from Γ, VASP relaxed ten defect structures with PBEsol, and then, with r²SCAN, the best at each charge that the defect held. A relaxation stops, often at its first step in the second functional, once it is predicted to gain under 4 meV more in the first or 8 meV in the second, and that gain is counted. One that runs out of steps may have up to 50 meV left. The size correction (after Kumagai and Oba) uses a static permittivity of 22 to 23 by axis.", "Only the nearest neighbours are listed, so longer bonds may be left out.", "A shallow level's depth isn't the hybrid's own, since the model takes its mass and permittivity from the study in r²SCAN.", "The remaining notes are on the crystal's structure and ground state.", "In an intermetallic compound, boride, carbide or silicide of a transition metal, the gap in r²SCAN can be too wide as well as too narrow."], "caution": "Some of these results are doubtful; see the notes after them.", "structure": {"cell": {"a": 6.245, "c": 12.492}, "sites": [["Hf", "8c", 0, 0, 0.2449], ["Pd", "8d", 0.2425, 0.25, 0.125], ["Al", "4a", 0, 0, 0], ["Sb", "4b", 0, 0, 0.5]], "relaxed_in": "r²SCAN", "starting_structure": "a calculated one from the Open Quantum Materials Database"}, "values": {"host_band_gap_eV": 0.69, "stable_charges": [1, 0], "transition_levels": [{"charges": "+1/0", "above_valence_band_eV": 0.67, "below_conduction_band_eV": 0.01, "kind": "shallow donor"}]}, "ground_state": {"method": "r²SCAN", "program": "our DFT code", "energy_above_hull_meV_per_atom": 0, "magnetic_order": "none"}, "notes_on_the_results": {"notes": ["VASP then ran HSE06 on two of the defect's structures and on the perfect cell, with the atoms held. Those are the states that were stable in r²SCAN or might become so, and the hybrid hasn't tested any other charge. The valence-band top is the perfect cell's highest level, moved by r²SCAN's step from its k-point to the true top, and the gap of 0.7 eV is HSE06's by our DFT code. These values leave out spin–orbit coupling, which narrows the ground state's gap by 0.02 eV.", "As the Fermi level rises through the gap, the defect's charge goes from +1 to 0. (+1/0) is shallow: no deeper state of its electron was found, and a hydrogen-like model with a calculated band mass of 0.56 free-electron masses binds it by roughly 0.015 eV. No negative state was found to be stable in the gap.", "Counting from the valence-band top, the study from r²SCAN's energies, in the same gap, has (+1/0) shallow, about 0.015 eV from the conduction-band bottom by a hydrogen-like model.", "At a charge of +1, it has 4 Pd at 2.73 Å and 6 Hf at 3.14 to 3.21 Å, where Sb had 4 Pd at 2.73 Å and 6 Hf at 3.12 to 3.19 Å.", "In HSE06 some of the charge is in a band at a charge of 0, so that state is left out.", "This method can miss carriers that trap themselves on low-spin Co in its oxides, so it may miss one on Pd here, and a shallow level may in truth be deep. At a charge of −1 the extra electrons spread widely from each of the search's usual starting structures that settled in PBEsol, whose conduction band lies too low. So four distorted starting structures were relaxed again at a k-point where that band lies 0.30 eV higher. None gave a settled structure with those electrons localised in the gap. A DX centre isn't ruled out.", "These further numbers aren't settled. A state at a charge of 0 isn't counted, since some of the charge is in a band. If it is counted, then by HSE06's own states, at +1 and 0, (+1/0) lies 0.03 eV inside the conduction band. The energy of so spread an electron depends on the cell. At its one k-point, the perfect crystal's lowest empty level lies 0.24 eV above the conduction-band bottom, and the electron gains up to 0.11 eV by exchange with itself."], "on_the_method": {"known_error": "Twenty donors' levels were 0.13 eV from measured ones on average, but the eight deeper than 0.1 eV were 0.3 off and the worst 1.2."}}, "run_times": {"this_property": ["Our DFT code, r²SCAN single point (12 atoms, 36 k-points): 18 s on 4 vCPUs (Intel Xeon).", "Our DFT code, HSE06 single point with band energies (12 atoms, 75 k-points, bands at 5 k-points): 4.8 min on 16 vCPUs (Intel Xeon).", "Our DFT code, r²SCAN single point with band energies (12 atoms, 75 k-points, bands at 4 k-points): 27 s on 4 vCPUs (Intel Xeon).", "Our DFT code, r²SCAN DFPT Γ-point phonons, permittivity and Born charges with their ground state (12 atoms, 147 k-points, further k-points of its own for the field's response): 4.9 min on 16 vCPUs (Intel Xeon).", "pydefect, finite-size charge corrections, 10 runs: 2 to 3 s each on 4 vCPUs (Intel Xeon), summing to 21 s.", "Its runs, timed or not, include those on the perfect crystal, and the semilocal search for the defect's structures."]}}